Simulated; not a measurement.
{"material": "amorphous Si₃N₄ on InAlAs₂", "family": "amorphous insulators on silicon, germanium and other cubic channels", "design": {"channel": "InAlAs2", "host": "Si", "guest": "Si", "share": 0.5, "nitrogen": 1}, "what": "one periodic stack of amorphous Si₃N₄ and InAlAs₂(001), with two interfaces", "formula": "Al24In24As40N116Si81", "method": "A stack is periodic, with two abrupt interfaces on InAlAs₂(001), and has no native oxide, interlayer, hydrogen or fixed charge. Both of the channel's faces end in Al and In. The insulator has just enough extra anions to take the electrons of the faces' cut bonds. The channel is an unstrained, ordered cell of eight atoms, and not a random alloy. The insulator was melted and quenched between the faces by the learned potential PET-MAD, with every mass set to 25 u, under restraints that keep the channel whole, its back bonds free of anions, the anions apart and the film unpolarised. Then r²SCAN relaxed it for up to about eight steps at one k-point, with the channel's inner planes held, and lined up the two sides by the potentials at their atoms. The insulator's edges are medians over 4 cells of the glass alone, which PET-MAD quenched and r²SCAN relaxed. They are from PBE0 with 1/ε∞ of exact exchange, in one snapshot of PET-MAD's zero-point and 300 K vibrations. The channel's edges are HSE06's at r²SCAN's lattice, with the valence edge raised as spin–orbit coupling raises r²SCAN's. The code is our DFT code, but for the channel's lattice and spin–orbit shift and the glass's ε∞, which are VASP's.", "check_against_measurements": {"summary": "This method failed its check, against internal photoemission from one group on 12 channels and photoemission from seven groups on silicon. Between channels, a change in the insulator's conduction edge over the channel's valence edge was 0.68 eV off (root mean square), where 0.5 was allowed and predicting no change gives 0.70. A change of insulator was 0.69 eV off for electrons, against 0.64, and 0.87 for holes, against 0.92. Without silica, both were about twice as far off as predicting no change. Against internal photoemission, the conduction edges of insulators other than silica lay 0.5 eV too low on silicon, on average, and 0.5 eV too high on germanium. Barriers for holes were 0.7 eV too high on average, and Al₂O₃'s and HfO₂'s on silicon 0.9 to 2.3 eV too high. Nine of the alloy channels weren't compared, SiGe among them. The channel's gap, which the barrier for electrons subtracts, is unchecked, as are the density, the permittivity and the bonds.", "properties": {}}, "caveats": ["The potential feels no long-range field, and it sets where the ions near the interface end up, and so the interface's dipole. Melting eight pairs again in r²SCAN moved their mean barriers by up to 0.7 eV, and the standard errors leave that out.", "A stack has a gap if r²SCAN gives it over 0.3 eV at its one k-point. The others are averaged in, and the mean is unsound if they are the majority.", "By our own rule, a cell is partly crystallised if its cations' strongest Bragg peak is over half a perfect crystal's. Glassy ones have 0.15 to 0.4 of it, and some lie between.", "The hybrid's gaps of these glasses can miss those of real films by about 2 eV either way. Silica's is 9.9 eV against a measured 8.9 (Afanas'ev and Stesmans, 2000)."], "this_stack": {"electron_barrier_ev": null, "hole_barrier_ev": null, "r2scan_gap_at_one_k_point_ev": 0.027}, "mean_of_all_stacks": {"electron_barrier_ev": null, "hole_barrier_ev": null, "percent_with_a_gap": 30.0}, "partly_crystallised": false, "strongest_bragg_peak_of_the_cations": 0.165, "mean_atom_of_the_channel_faces": {"bonds_to_insulator_anions": 2.0, "bonds_to_insulator_cations": 0.312, "bonds_along_the_face": 0.125, "share_with_under_four_bonds": 0.25}, "largest_force_left_ev_angstrom": 0.052, "quench_ps": 13.8, "structure_from_learned_potential": {"lattice_angstrom": [[11.771, 0.0, 0.0], [0.0, 11.771, 0.0], [0.0, 0.0, 33.587]], "sites_fractional": [["Al", 0.0326, 0.9832, 0.4604], ["In", 0.2016, 0.2161, 0.4319], ["Al", 0.9253, 0.4935, 0.4531], ["In", 0.2954, 0.7623, 0.431], ["Al", 0.4868, 0.0097, 0.4314], ["In", 0.7594, 0.2566, 0.4307], ["Al", 0.5065, 0.4503, 0.4455], ["In", 0.7735, 0.7743, 0.4405], ["As", 0.0915, 0.3795, 0.3984], ["As", 0.3748, 0.1361, 0.3899], ["As", 0.1187, 0.8688, 0.399], ["As", 0.4036, 0.6007, 0.3963], ["As", 0.6088, 0.363, 0.3897], ["As", 0.9012, 0.1076, 0.4027], ["As", 0.6163, 0.8752, 0.394], ["As", 0.8886, 0.628, 0.3941], ["Al", 0.9982, 0.2459, 0.3525], ["In", 0.2441, 0.9929, 0.3512], ["Al", 0.004, 0.7514, 0.3519], ["In", 0.2447, 0.4925, 0.3539], ["Al", 0.4938, 0.2476, 0.3471], ["In", 0.7553, 0.0012, 0.3526], ["Al", 0.5029, 0.7438, 0.3519], ["In", 0.7503, 0.5028, 0.3518], ["As", 0.1142, 0.125, 0.3067], ["As", 0.3858, 0.375, 0.3067], ["As", 0.1142, 0.625, 0.3067], ["As", 0.3858, 0.875, 0.3067], ["As", 0.6142, 0.125, 0.3067], ["As", 0.8858, 0.375, 0.3067], ["As", 0.6142, 0.625, 0.3067], ["As", 0.8858, 0.875, 0.3067], ["Al", 0.0, 0.0, 0.2628], ["In", 0.25, 0.25, 0.2628], ["Al", 0.0, 0.5, 0.2628], ["In", 0.25, 0.75, 0.2628], ["Al", 0.5, 0.0, 0.2628], ["In", 0.75, 0.25, 0.2628], ["Al", 0.5, 0.5, 0.2628], ["In", 0.75, 0.75, 0.2628], ["As", 0.1142, 0.375, 0.219], ["As", 0.3858, 0.125, 0.219], ["As", 0.1142, 0.875, 0.219], ["As", 0.3858, 0.625, 0.219], ["As", 0.6142, 0.375, 0.219], ["As", 0.8858, 0.125, 0.219], ["As", 0.6142, 0.875, 0.219], ["As", 0.8858, 0.625, 0.219], ["Al", 0.0, 0.25, 0.1752], ["In", 0.25, 0.0, 0.1752], ["Al", 0.0, 0.75, 0.1752], ["In", 0.25, 0.5, 0.1752], ["Al", 0.5, 0.25, 0.1752], ["In", 0.75, 0.0, 0.1752], ["Al", 0.5, 0.75, 0.1752], ["In", 0.75, 0.5, 0.1752], ["As", 0.1142, 0.125, 0.1314], ["As", 0.3858, 0.375, 0.1314], ["As", 0.1142, 0.625, 0.1314], ["As", 0.3858, 0.875, 0.1314], ["As", 0.6142, 0.125, 0.1314], ["As", 0.8858, 0.375, 0.1314], ["As", 0.6142, 0.625, 0.1314], ["As", 0.8858, 0.875, 0.1314], ["Al", 0.9955, 0.0014, 0.0872], ["In", 0.2436, 0.2618, 0.0846], ["Al", 0.0097, 0.4968, 0.0868], ["In", 0.2543, 0.7415, 0.085], ["Al", 0.496, 0.0091, 0.0872], ["In", 0.7509, 0.2465, 0.0886], ["Al", 0.4965, 0.4996, 0.0891], ["In", 0.7451, 0.7583, 0.089], ["As", 0.1278, 0.3948, 0.0379], ["As", 0.393, 0.139, 0.0416], ["As", 0.1092, 0.866, 0.0464], ["As", 0.4053, 0.6244, 0.0413], ["As", 0.601, 0.3664, 0.0479], ["As", 0.8701, 0.115, 0.0464], ["As", 0.617, 0.89, 0.0451], ["As", 0.8984, 0.6436, 0.0507], ["Al", 0.0004, 0.2469, 0.011], ["In", 0.2332, 0.0162, 0.0112], ["Al", 0.9749, 0.7778, 0.9953], ["In", 0.3606, 0.5097, 0.9763], ["Al", 0.5142, 0.2514, 0.9916], ["In", 0.7373, 0.9641, 0.9854], ["Al", 0.5015, 0.7829, 0.9988], ["In", 0.7467, 0.5105, 0.026], ["N", 0.2384, 0.3618, 0.675], ["N", 0.2825, 0.5336, 0.6179], ["N", 0.694, 0.2614, 0.5956], ["N", 0.3796, 0.7588, 0.7178], ["Si", 0.0546, 0.6682, 0.7363], ["N", 0.4351, 0.457, 0.5643], ["Si", 0.2418, 0.0295, 0.7093], ["Si", 0.6344, 0.9246, 0.7471], ["Si", 0.2043, 0.6496, 0.8041], ["Si", 0.012, 0.4501, 0.6944], ["N", 0.5285, 0.361, 0.8838], ["N", 0.3402, 0.9386, 0.8052], ["N", 0.3687, 0.1753, 0.7856], ["Si", 0.4365, 0.029, 0.5591], ["N", 0.0034, 0.4822, 0.5653], ["Si", 0.7868, 0.2378, 0.9602], ["Si", 0.9839, 0.5064, 0.8028], ["Si", 0.4741, 0.9094, 0.8269], ["Si", 0.1492, 0.9279, 0.8968], ["N", 0.75, 0.5468, 0.9653], ["N", 0.1773, 0.8985, 0.7115], ["N", 0.2032, 0.8181, 0.9232], ["N", 0.0845, 0.6619, 0.512], ["N", 0.3332, 0.7255, 0.4939], ["Si", 0.6304, 0.6673, 0.6993], ["N", 0.557, 0.8167, 0.8567], ["Si", 0.6752, 0.6401, 0.9389], ["Si", 0.6348, 0.195, 0.5549], ["N", 0.6421, 0.9731, 0.9274], ["N", 0.8914, 0.7873, 0.5456], ["N", 0.9568, 0.2485, 0.5508], ["N", 0.7406, 0.4064, 0.8512], ["Si", 0.3379, 0.4658, 0.6604], ["N", 0.7254, 0.906, 0.4913], ["Si", 0.579, 0.4409, 0.7566], ["N", 0.8916, 0.5804, 0.8351], ["Si", 0.8822, 0.7282, 0.6614], ["N", 0.6766, 0.1762, 0.8847], ["Si", 0.0471, 0.0431, 0.7564], ["Si", 0.8701, 0.1232, 0.5448], ["N", 0.537, 0.6994, 0.6576], ["Si", 0.8326, 0.4385, 0.949], ["N", 0.4997, 0.9335, 0.5268], ["Si", 0.478, 0.4422, 0.8459], ["Si", 0.0308, 0.0003, 0.5607], ["N", 0.3798, 0.047, 0.7231], ["N", 0.3355, 0.5291, 0.7066], ["N", 0.1962, 0.3381, 0.5861], ["Si", 0.232, 0.6874, 0.8983], ["Si", 0.6374, 0.147, 0.6214], ["N", 0.4951, 0.396, 0.7973], ["Si", 0.2297, 0.8695, 0.5669], ["N", 0.9062, 0.3825, 0.7098], ["Si", 0.4135, 0.3082, 0.7672], ["N", 0.744, 0.3422, 0.9278], ["N", 0.9968, 0.0063, 0.6642], ["N", 0.4643, 0.4056, 0.6469], ["N", 0.3268, 0.6514, 0.9368], ["N", 0.3351, 0.9565, 0.5894], ["N", 0.1189, 0.7401, 0.7792], ["Si", 0.0288, 0.9086, 0.7052], ["Si", 0.8575, 0.8944, 0.5099], ["N", 0.4191, 0.3475, 0.9593], ["Si", 0.0847, 0.5198, 0.5246], ["N", 0.8407, 0.4489, 0.6214], ["Si", 0.2305, 0.0697, 0.5145], ["Si", 0.2856, 0.4543, 0.5726], ["Si", 0.7652, 0.1225, 0.8497], ["N", 0.1341, 0.5813, 0.8954], ["N", 0.8656, 0.8496, 0.6305], ["N", 0.1264, 0.5263, 0.8163], ["N", 0.3358, 0.2279, 0.8764], ["Si", 0.7349, 0.5028, 0.6503], ["N", 0.2546, 0.0177, 0.8769], ["Si", 0.1037, 0.0881, 0.6469], ["N", 0.9406, 0.6085, 0.7655], ["N", 0.2705, 0.3452, 0.7577], ["Si", 0.2382, 0.6665, 0.5245], ["N", 0.6456, 0.4996, 0.6077], ["Si", 0.4087, 0.0354, 0.7735], ["Si", 0.3064, 0.7833, 0.9559], ["N", 0.08, 0.1143, 0.9909], ["N", 0.769, 0.1943, 0.7238], ["N", 0.1096, 0.978, 0.7955], ["Si", 0.3205, 0.679, 0.616], ["N", 0.8768, 0.3363, 0.9847], ["Si", 0.2071, 0.2601, 0.8586], ["Si", 0.5, 0.4076, 0.5193], ["N", 0.2501, 0.9233, 0.5201], ["Si", 0.0569, 0.8464, 0.8085], ["Si", 0.9648, 0.5177, 0.6116], ["N", 0.6549, 0.1741, 0.9717], ["Si", 0.7843, 0.8856, 0.8112], ["N", 0.7297, 0.1105, 0.5311], ["N", 0.042, 0.009, 0.9166], ["N", 0.7253, 0.7428, 0.8105], ["N", 0.9471, 0.1341, 0.7753], ["N", 0.5561, 0.1015, 0.4714], ["Si", 0.2171, 0.9597, 0.8302], ["Si", 0.6699, 0.3238, 0.8858], ["N", 0.5856, 0.7235, 0.9595], ["Si", 0.7403, 0.4015, 0.5873], ["N", 0.1414, 0.2145, 0.8153], ["N", 0.9711, 0.7686, 0.7024], ["N", 0.7851, 0.4156, 0.539], ["N", 0.748, 0.0717, 0.6463], ["N", 0.4563, 0.9377, 0.6611], ["Si", 0.0943, 0.229, 0.5749], ["Si", 0.4886, 0.0528, 0.6898], ["N", 0.8436, 0.6097, 0.4878], ["N", 0.1314, 0.3555, 0.8805], ["N", 0.7967, 0.4089, 0.4577], ["N", 0.9343, 0.3616, 0.8049], ["N", 0.9177, 0.1586, 0.8565], ["Si", 0.9889, 0.2249, 0.8138], ["N", 0.5326, 0.9558, 0.7824], ["N", 0.1529, 0.09, 0.4724], ["N", 0.1624, 0.125, 0.7368], ["Si", 0.1471, 0.3462, 0.6358], ["Si", 0.9526, 0.1086, 0.9008], ["N", 0.946, 0.0161, 0.5163], ["N", 0.368, 0.8647, 0.9881], ["N", 0.2289, 0.5199, 0.5326], ["Si", 0.6293, 0.6905, 0.8479], ["N", 0.88, 0.1298, 0.9428], ["N", 0.6124, 0.8069, 0.716], ["N", 0.0125, 0.4292, 0.4941], ["Si", 0.777, 0.3453, 0.7195], ["Si", 0.2266, 0.2121, 0.7722], ["N", 0.4219, 0.3453, 0.4779], ["N", 0.7494, 0.1989, 0.8061], ["Si", 0.5473, 0.3333, 0.6796], ["N", 0.9563, 0.6633, 0.6211], ["Si", 0.4856, 0.8098, 0.6864], ["Si", 0.9832, 0.0318, 0.967], ["N", 0.392, 0.9059, 0.4508], ["N", 0.0535, 0.4548, 0.6462], ["N", 0.5923, 0.4951, 0.4927], ["Si", 0.8717, 0.9962, 0.633], ["Si", 0.9525, 0.7887, 0.5919], ["N", 0.3359, 0.4804, 0.8538], ["N", 0.2672, 0.7287, 0.571], ["N", 0.9099, 0.4955, 0.91], ["Si", 0.3245, 0.932, 0.6382], ["N", 0.4605, 0.6361, 0.6311], ["Si", 0.6957, 0.1188, 0.6908], ["N", 0.5653, 0.181, 0.6668], ["N", 0.9384, 0.8312, 0.4726], ["N", 0.6092, 0.0304, 0.7147], ["Si", 0.1827, 0.4769, 0.8619], ["N", 0.1037, 0.5155, 0.7258], ["Si", 0.6245, 0.0013, 0.5032], ["N", 0.0762, 0.2152, 0.6281], ["Si", 0.383, 0.6108, 0.8322], ["Si", 0.2294, 0.4383, 0.7211], ["Si", 0.6161, 0.9386, 0.8797], ["N", 0.5064, 0.333, 0.7282], ["N", 0.9154, 0.049, 0.5881], ["N", 0.3641, 0.1301, 0.5249], ["Si", 0.8036, 0.1184, 0.7668], ["N", 0.2393, 0.0474, 0.6575], ["N", 0.278, 0.6983, 0.8488], ["Si", 0.9303, 0.3864, 0.5343], ["N", 0.466, 0.1464, 0.9252], ["N", 0.1242, 0.8603, 0.853], ["N", 0.7206, 0.4037, 0.7636], ["Si", 0.5029, 0.502, 0.6087], ["N", 0.9107, 0.9134, 0.9803], ["N", 0.5549, 0.2757, 0.5276], ["Si", 0.2365, 0.7657, 0.6993], ["N", 0.5236, 0.5887, 0.8407], ["N", 0.7642, 0.9696, 0.7678], ["N", 0.7396, 0.9753, 0.8497], ["N", 0.9165, 0.8237, 0.8088], ["Si", 0.4289, 0.2879, 0.9132], ["N", 0.4921, 0.0128, 0.8626], ["N", 0.7102, 0.6297, 0.888], ["Si", 0.4059, 0.6237, 0.7373], ["Si", 0.813, 0.5269, 0.8721], ["Si", 0.0157, 0.5882, 0.9236], ["Si", 0.9465, 0.7093, 0.504], ["Si", 0.3791, 0.8673, 0.4981], ["Si", 0.4653, 0.2066, 0.4947], ["Si", 0.3857, 0.0882, 0.8851], ["N", 0.2777, 0.7917, 0.6475], ["Si", 0.7412, 0.4892, 0.4951], ["N", 0.5483, 0.1008, 0.5844], ["Si", 0.8638, 0.6861, 0.8016], ["N", 0.0825, 0.878, 0.5813], ["N", 0.1392, 0.0996, 0.557], ["N", 0.3382, 0.6174, 0.783], ["N", 0.5551, 0.5788, 0.7357], ["N", 0.6828, 0.3935, 0.6821], ["Si", 0.7824, 0.3479, 0.8062], ["N", 0.7634, 0.6317, 0.6763], ["N", 0.0095, 0.6729, 0.9601], ["Si", 0.6093, 0.1127, 0.9273]]}, "structure_after_r2scan": {"lattice_angstrom": [[11.771, 0.0, 0.0], [0.0, 11.771, 0.0], [0.0, 0.0, 33.587]], "sites_fractional": [["Al", 0.0235, 0.9905, 0.4579], ["In", 0.202, 0.2234, 0.4322], ["Al", 0.9188, 0.4967, 0.4507], ["In", 0.2911, 0.764, 0.4296], ["Al", 0.4829, 0.012, 0.4301], ["In", 0.751, 0.2554, 0.4324], ["Al", 0.4995, 0.4537, 0.443], ["In", 0.7679, 0.7702, 0.4401], ["As", 0.0919, 0.3837, 0.3976], ["As", 0.3702, 0.1384, 0.3893], ["As", 0.1142, 0.8694, 0.3987], ["As", 0.4016, 0.6023, 0.3953], ["As", 0.6061, 0.3626, 0.3891], ["As", 0.897, 0.1115, 0.403], ["As", 0.6155, 0.8742, 0.3938], ["As", 0.8858, 0.628, 0.392], ["Al", 0.9981, 0.2471, 0.3527], ["In", 0.2417, 0.9919, 0.3513], ["Al", 0.0037, 0.7523, 0.351], ["In", 0.2445, 0.4932, 0.353], ["Al", 0.4928, 0.2464, 0.3466], ["In", 0.7551, 0.0012, 0.3526], ["Al", 0.5018, 0.7444, 0.3514], ["In", 0.748, 0.5001, 0.3511], ["As", 0.1142, 0.125, 0.3067], ["As", 0.3858, 0.375, 0.3067], ["As", 0.1142, 0.625, 0.3067], ["As", 0.3858, 0.875, 0.3067], ["As", 0.6142, 0.125, 0.3067], ["As", 0.8858, 0.375, 0.3067], ["As", 0.6142, 0.625, 0.3067], ["As", 0.8858, 0.875, 0.3067], ["Al", 0.0, 0.0, 0.2628], ["In", 0.25, 0.25, 0.2628], ["Al", 0.0, 0.5, 0.2628], ["In", 0.25, 0.75, 0.2628], ["Al", 0.5, 0.0, 0.2628], ["In", 0.75, 0.25, 0.2628], ["Al", 0.5, 0.5, 0.2628], ["In", 0.75, 0.75, 0.2628], ["As", 0.1142, 0.375, 0.219], ["As", 0.3858, 0.125, 0.219], ["As", 0.1142, 0.875, 0.219], ["As", 0.3858, 0.625, 0.219], ["As", 0.6142, 0.375, 0.219], ["As", 0.8858, 0.125, 0.219], ["As", 0.6142, 0.875, 0.219], ["As", 0.8858, 0.625, 0.219], ["Al", 0.0, 0.25, 0.1752], ["In", 0.25, 0.0, 0.1752], ["Al", 0.0, 0.75, 0.1752], ["In", 0.25, 0.5, 0.1752], ["Al", 0.5, 0.25, 0.1752], ["In", 0.75, 0.0, 0.1752], ["Al", 0.5, 0.75, 0.1752], ["In", 0.75, 0.5, 0.1752], ["As", 0.1142, 0.125, 0.1314], ["As", 0.3858, 0.375, 0.1314], ["As", 0.1142, 0.625, 0.1314], ["As", 0.3858, 0.875, 0.1314], ["As", 0.6142, 0.125, 0.1314], ["As", 0.8858, 0.375, 0.1314], ["As", 0.6142, 0.625, 0.1314], ["As", 0.8858, 0.875, 0.1314], ["Al", 0.9977, 0.9974, 0.0875], ["In", 0.2432, 0.2631, 0.0846], ["Al", 0.0078, 0.4981, 0.0864], ["In", 0.2558, 0.7427, 0.0849], ["Al", 0.4954, 0.0098, 0.086], ["In", 0.7483, 0.2473, 0.0893], ["Al", 0.4981, 0.4997, 0.0885], ["In", 0.7439, 0.7592, 0.0887], ["As", 0.125, 0.3952, 0.0369], ["As", 0.3914, 0.142, 0.0398], ["As", 0.1119, 0.8668, 0.044], ["As", 0.4091, 0.6273, 0.0398], ["As", 0.6018, 0.3664, 0.0467], ["As", 0.8732, 0.1182, 0.0474], ["As", 0.6291, 0.9027, 0.0446], ["As", 0.8987, 0.6462, 0.0493], ["Al", 0.9965, 0.2529, 0.0071], ["In", 0.2221, 0.0312, 0.0102], ["Al", 0.9736, 0.7796, 0.9946], ["In", 0.3542, 0.5118, 0.9754], ["Al", 0.5113, 0.2586, 0.9902], ["In", 0.723, 0.9068, 0.9722], ["Al", 0.5101, 0.7864, 0.0004], ["In", 0.7512, 0.5077, 0.0246], ["N", 0.2293, 0.367, 0.6727], ["N", 0.2757, 0.5379, 0.6153], ["N", 0.6861, 0.2674, 0.5935], ["N", 0.3709, 0.7631, 0.7151], ["Si", 0.0515, 0.6757, 0.7338], ["N", 0.4264, 0.4604, 0.5618], ["Si", 0.2321, 0.035, 0.7068], ["Si", 0.6262, 0.9294, 0.7444], ["Si", 0.1983, 0.6571, 0.8023], ["Si", 0.0044, 0.4552, 0.6924], ["N", 0.5229, 0.3654, 0.882], ["N", 0.3298, 0.9449, 0.8026], ["N", 0.3615, 0.1801, 0.7828], ["Si", 0.4285, 0.0345, 0.5571], ["N", 0.9947, 0.4886, 0.5631], ["Si", 0.7797, 0.2395, 0.9578], ["Si", 0.9782, 0.5126, 0.8005], ["Si", 0.4639, 0.9139, 0.8236], ["Si", 0.145, 0.9306, 0.8959], ["N", 0.7453, 0.5455, 0.963], ["N", 0.1671, 0.9045, 0.7091], ["N", 0.2084, 0.8239, 0.9218], ["N", 0.0774, 0.6667, 0.5094], ["N", 0.3273, 0.7293, 0.4924], ["Si", 0.6223, 0.6722, 0.6969], ["N", 0.5493, 0.8222, 0.8531], ["Si", 0.6849, 0.6483, 0.9375], ["Si", 0.6281, 0.2023, 0.5525], ["N", 0.6337, 0.9778, 0.9227], ["N", 0.8853, 0.7935, 0.5433], ["N", 0.9482, 0.2536, 0.5485], ["N", 0.7334, 0.4124, 0.8487], ["Si", 0.3293, 0.4703, 0.6582], ["N", 0.7183, 0.9112, 0.4897], ["Si", 0.5717, 0.4464, 0.7544], ["N", 0.8842, 0.5856, 0.8324], ["Si", 0.8738, 0.7345, 0.6593], ["N", 0.6692, 0.1802, 0.8821], ["Si", 0.0391, 0.0486, 0.7552], ["Si", 0.8621, 0.1285, 0.5428], ["N", 0.5293, 0.7047, 0.6551], ["Si", 0.8298, 0.4393, 0.9458], ["N", 0.4928, 0.9391, 0.525], ["Si", 0.4721, 0.4459, 0.844], ["Si", 0.0228, 0.0049, 0.5584], ["N", 0.3702, 0.0515, 0.7203], ["N", 0.3279, 0.5332, 0.7043], ["N", 0.1877, 0.3432, 0.5837], ["Si", 0.2329, 0.6921, 0.8969], ["Si", 0.6285, 0.1532, 0.6191], ["N", 0.4883, 0.4003, 0.7951], ["Si", 0.222, 0.8746, 0.5649], ["N", 0.8988, 0.385, 0.7067], ["Si", 0.4062, 0.3134, 0.765], ["N", 0.744, 0.3436, 0.924], ["N", 0.9869, 0.0133, 0.6627], ["N", 0.4553, 0.4101, 0.6444], ["N", 0.3315, 0.6548, 0.9339], ["N", 0.3278, 0.9614, 0.5873], ["N", 0.1124, 0.7471, 0.7776], ["Si", 0.0193, 0.9152, 0.7031], ["Si", 0.8503, 0.8999, 0.5077], ["N", 0.4149, 0.3511, 0.9575], ["Si", 0.0767, 0.5251, 0.5226], ["N", 0.8321, 0.456, 0.6188], ["Si", 0.2231, 0.0732, 0.5124], ["Si", 0.2773, 0.4584, 0.5702], ["Si", 0.7588, 0.1278, 0.8475], ["N", 0.1323, 0.588, 0.8939], ["N", 0.8576, 0.8557, 0.6282], ["N", 0.12, 0.5339, 0.8145], ["N", 0.3289, 0.2337, 0.8741], ["Si", 0.7263, 0.5082, 0.6479], ["N", 0.2466, 0.024, 0.8748], ["Si", 0.0947, 0.0924, 0.6441], ["N", 0.9358, 0.6153, 0.7633], ["N", 0.2631, 0.35, 0.7554], ["Si", 0.2307, 0.6711, 0.5225], ["N", 0.6362, 0.5041, 0.6056], ["Si", 0.3994, 0.0399, 0.7706], ["Si", 0.3156, 0.7878, 0.9533], ["N", 0.0695, 0.1183, 0.9885], ["N", 0.7595, 0.2001, 0.7215], ["N", 0.0992, 0.9829, 0.7944], ["Si", 0.3122, 0.6836, 0.6138], ["N", 0.8733, 0.3377, 0.9817], ["Si", 0.2002, 0.2653, 0.8564], ["Si", 0.4914, 0.4121, 0.5168], ["N", 0.2444, 0.9273, 0.5181], ["Si", 0.0493, 0.8506, 0.8074], ["Si", 0.9569, 0.5235, 0.6095], ["N", 0.6454, 0.1849, 0.9688], ["Si", 0.777, 0.8909, 0.8081], ["N", 0.7222, 0.1169, 0.5287], ["N", 0.0337, 0.009, 0.9153], ["N", 0.7183, 0.7475, 0.8077], ["N", 0.9389, 0.14, 0.773], ["N", 0.5509, 0.1055, 0.4697], ["Si", 0.2079, 0.9656, 0.8285], ["Si", 0.6641, 0.3276, 0.8834], ["N", 0.6196, 0.7494, 0.9618], ["Si", 0.7322, 0.4077, 0.5851], ["N", 0.1338, 0.2191, 0.8132], ["N", 0.9625, 0.7761, 0.7002], ["N", 0.7766, 0.4217, 0.5369], ["N", 0.7391, 0.078, 0.6441], ["N", 0.4473, 0.9421, 0.6587], ["Si", 0.0858, 0.2334, 0.5726], ["Si", 0.4796, 0.0571, 0.6873], ["N", 0.8343, 0.617, 0.4851], ["N", 0.1263, 0.3624, 0.8778], ["N", 0.79, 0.4129, 0.456], ["N", 0.9276, 0.3673, 0.8025], ["N", 0.9118, 0.1619, 0.8542], ["Si", 0.9814, 0.2301, 0.8118], ["N", 0.5218, 0.9579, 0.7789], ["N", 0.1466, 0.0928, 0.47], ["N", 0.1537, 0.1292, 0.735], ["Si", 0.1376, 0.351, 0.6334], ["Si", 0.9462, 0.1099, 0.8985], ["N", 0.9383, 0.0218, 0.5141], ["N", 0.3818, 0.8646, 0.9852], ["N", 0.2208, 0.5247, 0.5303], ["Si", 0.6224, 0.6959, 0.8453], ["N", 0.8715, 0.1302, 0.9402], ["N", 0.6046, 0.8119, 0.7134], ["N", 0.0044, 0.4349, 0.4921], ["Si", 0.7688, 0.3508, 0.7169], ["Si", 0.2187, 0.2171, 0.7701], ["N", 0.414, 0.3482, 0.475], ["N", 0.7431, 0.2052, 0.804], ["Si", 0.5389, 0.3393, 0.6773], ["N", 0.9475, 0.6691, 0.619], ["Si", 0.477, 0.8147, 0.6839], ["Si", 0.9711, 0.0338, 0.9655], ["N", 0.3897, 0.9067, 0.4489], ["N", 0.0448, 0.4599, 0.6439], ["N", 0.5838, 0.4986, 0.49], ["Si", 0.8634, 0.0025, 0.631], ["Si", 0.9445, 0.7943, 0.5898], ["N", 0.3307, 0.4854, 0.8512], ["N", 0.2588, 0.7335, 0.569], ["N", 0.9057, 0.5009, 0.9071], ["Si", 0.3155, 0.936, 0.6358], ["N", 0.4516, 0.6412, 0.6289], ["Si", 0.686, 0.1242, 0.6888], ["N", 0.5562, 0.1866, 0.6646], ["N", 0.9312, 0.8368, 0.4702], ["N", 0.5998, 0.035, 0.7122], ["Si", 0.178, 0.4832, 0.8597], ["N", 0.0965, 0.5205, 0.7234], ["Si", 0.6187, 0.0061, 0.5021], ["N", 0.0682, 0.2201, 0.6255], ["Si", 0.3777, 0.615, 0.8296], ["Si", 0.2213, 0.4432, 0.7189], ["Si", 0.6069, 0.9467, 0.875], ["N", 0.4988, 0.3393, 0.726], ["N", 0.9072, 0.0538, 0.586], ["N", 0.3572, 0.1338, 0.5223], ["Si", 0.7953, 0.1248, 0.7645], ["N", 0.2297, 0.0507, 0.655], ["N", 0.2751, 0.704, 0.8467], ["Si", 0.922, 0.3918, 0.5324], ["N", 0.4594, 0.1492, 0.9219], ["N", 0.1176, 0.8644, 0.8519], ["N", 0.7134, 0.4089, 0.7612], ["Si", 0.4934, 0.5073, 0.6063], ["N", 0.9026, 0.9141, 0.9802], ["N", 0.5472, 0.2808, 0.525], ["Si", 0.2276, 0.7717, 0.6973], ["N", 0.5186, 0.5927, 0.8382], ["N", 0.756, 0.9756, 0.7647], ["N", 0.7318, 0.9808, 0.8461], ["N", 0.9087, 0.8291, 0.8058], ["Si", 0.4229, 0.2916, 0.9115], ["N", 0.4823, 0.0177, 0.8587], ["N", 0.7057, 0.637, 0.8859], ["Si", 0.398, 0.6287, 0.7348], ["Si", 0.8071, 0.5313, 0.8696], ["Si", 0.011, 0.5951, 0.9203], ["Si", 0.9398, 0.7154, 0.5019], ["Si", 0.3743, 0.8708, 0.4967], ["Si", 0.4583, 0.2101, 0.4923], ["Si", 0.3787, 0.0944, 0.8822], ["N", 0.2682, 0.7961, 0.6451], ["Si", 0.7328, 0.4942, 0.4927], ["N", 0.5409, 0.1075, 0.5818], ["Si", 0.8569, 0.6909, 0.7989], ["N", 0.0746, 0.8829, 0.5792], ["N", 0.1313, 0.1042, 0.5545], ["N", 0.332, 0.6242, 0.7807], ["N", 0.5472, 0.5838, 0.7332], ["N", 0.6743, 0.3991, 0.6797], ["Si", 0.7759, 0.354, 0.8039], ["N", 0.7551, 0.6369, 0.674], ["N", 0.9979, 0.6826, 0.9557], ["Si", 0.6029, 0.1175, 0.9258]]}, "definitions": "The barrier for holes is the channel's valence edge less the insulator's, and that for electrons is the insulator's conduction edge less the channel's. By our own rule, the glass's valence edge passes over one filled level for every 20 anions, which in oxides usually puts it 0.2 to 0.7 eV under the highest, and with nitrogen can put it further. Its conduction edge passes over up to as many empty levels that are spread over fewer than ten atoms.", "notes_on_the_results": {"why_null": "Most of this design's stacks have no gap, so charge can cross their interfaces and pin the line-up. The mean barriers are left null, as are those of each stack with no gap."}, "run_times": ["r²SCAN and HSE06 on the channel's crystal in our DFT code (8 atoms): 322 s on 16 vCPUs (Intel Xeon).", "melt, quench and vibrations of the glass with PET-MAD, 6 runs (133 atoms): 1,193 to 2,616 s each on 4 vCPUs (AMD EPYC, Intel Xeon).", "r²SCAN relaxation of the glass in our DFT code, 4 runs (133 atoms): 79 to 290 s each on 16 vCPUs (AMD EPYC, Intel Xeon).", "levels of the glass in our DFT code, once with HSE06 and twice with dielectric-dependent PBE0, 4 runs (133 atoms): 159 to 554 s each on 16 vCPUs (AMD EPYC).", "r²SCAN relaxation of the glass in our DFT code, with no result, 2 runs: 426 to 489 s each on 16 vCPUs (AMD EPYC, Intel Xeon).", "melt and quench of the insulator on the channel with PET-MAD, 10 runs (285 atoms): 745 to 1,672 s each on 16 vCPUs (AMD EPYC, Intel Xeon).", "r²SCAN relaxation of the stack in our DFT code, 10 runs (285 atoms): 226 to 497 s each on 16 vCPUs (AMD EPYC, Intel Xeon)."]}